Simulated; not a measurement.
{"reaction": "TaMe → Ta + Me", "what": "Loss of Me from methyltantalum as a radical, in the gas", "ligands": {"Me": "methyl"}, "about": "Each species is calculated as one uncharged molecule in vacuum, in its lowest form found, whatever its form in a real solid, liquid or vapour. Molecules are chosen to fill series, and some have never been made.", "series": ["Loss of Me from MMe as a radical, in the gas", "Loss of X from TaX as a radical, in the gas", "Loss of Me from TaMeₙ as a radical, in the gas"], "method": {"program": "The DFT code, in Gaussian basis sets, with all electrons and scalar relativity (X2C).", "structures": "Shapes, conformers and spins were searched with the learned potential OrbMol-v2. The lowest few of each spin were then relaxed in PBE0-D3(BJ), which also gave the harmonic vibrations. That used x2c-TZVPPall on C and H, and the energies' basis on other atoms.", "energies": "Single points on those structures, each with a search for lower electronic states, in x2c-TZVPPall (quadruple zeta from K on) with added diffuse functions, and with no counterpoise correction. Open shells are unrestricted, and so is a singlet where that lowers it. Each species has the spin that is lowest in ωB97M-V, which is the main method. ωB97M(2) is a double hybrid. Its second-order term can fail badly for a partly filled d shell, above all in the first row.", "CCSD(T)": "On restricted Hartree–Fock orbitals, in x2c-TZVPPall, plus MP2's change on going to x2c-QZVPPall with added diffuse functions. Hf to Hg instead have cc-pwCVTZ-PP and cc-pwCVQZ-PP, with core potentials. The valence is correlated, with any shells just under it, and the rest is frozen. It isn't extrapolated to a complete basis.", "thermal_terms": "An ideal gas at 1 bar, of rigid rotors with PBE0-D3(BJ)'s unscaled harmonic vibrations. The entropy of modes under about 100 cm⁻¹ is damped by Grimme's formula. Only one conformer counts, so entropies and free energies of floppy molecules are rough. All the methods share these terms, and the spin–orbit shift.", "charges_and_bond_orders": "Intrinsic charges and spin populations come from the DFT code's own form of intrinsic atomic orbitals, and bond orders are Wiberg–Mayer indices in similar orbitals.", "spin_orbit_coupling": "Only degenerate radicals' first-order lowering is counted, from their PBE0 orbitals, or for a free atom from the DFT code's built-in PBE atom."}, "check_against_measurements": "On 30 measured transition metals' bond enthalpies (nearly all to F, Cl or methyl, and none of them to Zr or Hf), ωB97M-V is off by a mean of 18 kJ/mol (4.8%), and passes the marks that were set beforehand. Its changes between like molecules are 23% off, and 47 of the 49 clear ones have the right sign. The other methods' mean errors are PBE0-D3(BJ) 3.7%, r²SCAN-D4 6.2%, ωB97M(2) 5.3%, CCSD(T) 3.8% on 25. CCSD(T)'s leaves out 1 case with a free Cu atom or opposed spins, withheld by a rule made after this check showed that such values can be far off.", "check_of_the_search": "Of 139 random reactions that were searched again, with 2.5 times the effort and other random starts, 0 of 263 species and 2 of 32 saddles came out over 4 kJ/mol lower. The largest fall in a barrier was 41 kJ/mol (13%). The reaction enthalpies moved by a mean of 0.1 kJ/mol (0.04%). That leaves out 1 whose repeat hadn't ended.", "doubts": ["Ta has a degenerate ground state, whose spin–orbit lowering (about 47 kJ/mol to first order) is treated only roughly, and may be missed in part or wholly. Every method shares that error."], "products_less_reactants": {"enthalpy_at_298_K_kJ_per_mol": {"ωB97M-V": 208.4, "PBE0-D3(BJ)": 216.2, "r²SCAN-D4": 220.0, "ωB97M(2)": 216.4, "CCSD(T)": 206.1}, "agreement": "The 5 values agree on its sign. They span 14 kJ/mol, or 7% of ωB97M-V's.", "its_parts_kJ_per_mol": {"ωB97M-V electronic energy": 257.8, "spin–orbit shift": -46.8, "PBE0-D3(BJ) zero-point energy": -6.6, "heating to 298 K": 4.1}, "PBE0-D3(BJ)_entropy_at_298_K_J_per_mol_K": 103, "ωB97M-V_Gibbs_energy_at_1_bar_kJ_per_mol": {"298 K": 178, "500 K": 156, "700 K": 135}, "D3(BJ)_dispersion's_part_of_PBE0's_value_kJ_per_mol": 4.7}, "the_broken_bond_in_PBE0-D3(BJ)": {"ligand": "Me", "distances_Å": {"Ta–C": 2.063}, "bond_order": 1.08, "relaxed_force_constant_N_per_m": 252, "ligand's_intrinsic_charge_e": -0.26, "ligand's_Bader_charge_e": -0.45, "electronic_energy_to_part_the_unrelaxed_fragments_kJ_per_mol": 293, "their_relaxation_afterwards_kJ_per_mol": {"the rest": 0, "the ligand": -29}}, "ceilings_on_the_rate": {"method": "A rough ceiling, as no path was searched: the equilibrium constant, times the rate at which the two products would rejoin if every collision of hard spheres 5 Å across did so, and at most kT/h. A barrier to rejoining, a change of spin or the need to line up makes the real rate lower, perhaps by powers of ten. It's the forward rate alone, in the high-pressure limit, so a small molecule at a reactor's pressure can be far slower, and a surface far faster. The rates aren't checked against measurements, and an error of 10 kJ/mol changes one 8-fold at 300 °C. The methods share their entropies, whose error can be tenfold too, and isn't in the spread.", "200 °C": {"log10_of_the_rate_per_s": {"ωB97M-V": -7.6, "PBE0-D3(BJ)": -8.4, "r²SCAN-D4": -8.9, "ωB97M(2)": -8.5, "CCSD(T)": -7.3}, "spread_across_methods_in_powers_of_ten": 1.5, "in_ωB97M-V": {"set_by": "the products' parting", "ΔH_kJ_per_mol": 209, "log10_of_the_prefactor_of_exp(−ΔH/RT)_per_s": 15.5}}, "300 °C": {"log10_of_the_rate_per_s": {"ωB97M-V": -3.6, "PBE0-D3(BJ)": -4.3, "r²SCAN-D4": -4.6, "ωB97M(2)": -4.3, "CCSD(T)": -3.4}, "spread_across_methods_in_powers_of_ten": 1.3, "in_ωB97M-V": {"set_by": "the products' parting", "ΔH_kJ_per_mol": 209, "log10_of_the_prefactor_of_exp(−ΔH/RT)_per_s": 15.5}}, "400 °C": {"log10_of_the_rate_per_s": {"ωB97M-V": -0.8, "PBE0-D3(BJ)": -1.4, "r²SCAN-D4": -1.7, "ωB97M(2)": -1.4, "CCSD(T)": -0.6}, "spread_across_methods_in_powers_of_ten": 1.1, "in_ωB97M-V": {"set_by": "the products' parting", "ΔH_kJ_per_mol": 210, "log10_of_the_prefactor_of_exp(−ΔH/RT)_per_s": 15.5}}}, "species": [{"species": "TaMe", "name": "methyltantalum", "formula": "CH3Ta", "spin": "triplet", "⟨S²⟩_in_ωB97M-V": 2.024, "spins_tried": ["singlet", "triplet", "quintet"], "electronic_energies_of_other_low_spins_over_this_one_kJ_per_mol": {"quintet": {"ωB97M-V": 43.0, "PBE0-D3(BJ)": 3.3, "r²SCAN-D4": 4.4, "ωB97M(2)": 29.4}, "broken-symmetry singlet (a mixture of spins, with ⟨S²⟩ = 1.06 in ωB97M-V)": {"ωB97M-V": 32.3, "PBE0-D3(BJ)": 22.7, "r²SCAN-D4": 10.3, "ωB97M(2)": 31.7}}, "starts_relaxed": {"by the learned potential": 42, "by DFT, until clearly higher": 15}, "in_PBE0-D3(BJ)": {"bonds_to_the_centre": [{"ligand": "Me", "count": 1, "distances_Å": {"Ta–C": 2.063}, "bond_order": 1.08, "relaxed_force_constant_N_per_m": 252, "ligand's_intrinsic_charge_e": -0.26}], "centre's_charge_e": {"intrinsic": 0.27, "Bader": 0.45}, "centre's_intrinsic_spin_population": 2.03, "dipole_moment_D": 0.12, "highest_filled_level_eV": -4.77, "orbital_gap_eV": 2.68, "zero_point_energy_kJ_per_mol": 84.8, "entropy_at_298_K_J_per_mol_K": 277, "strongest_harmonic_infrared_bands_[cm⁻¹,km/mol]": [[539, 19], [1143, 23], [1379, 10], [3065, 2]], "atoms_Å": "Ta 0.000 0.000 0.000; C 0.353 0.751 -1.889; H -0.492 1.387 -2.190; H 1.277 1.347 -1.876; H 0.460 -0.082 -2.597"}}, {"species": "Ta", "name": "tantalum atom", "formula": "Ta", "spin": "quartet", "⟨S²⟩_in_ωB97M-V": 3.756, "spins_tried": ["doublet", "quartet", "sextet"], "electronic_energies_of_other_low_spins_over_this_one_kJ_per_mol": {"broken-symmetry doublet (a mixture of spins, with ⟨S²⟩ = 1.81 in ωB97M-V)": {"ωB97M-V": 62.1, "PBE0-D3(BJ)": 49.4, "r²SCAN-D4": 23.3, "ωB97M(2)": 63.2}}, "in_PBE0-D3(BJ)": {"centre's_intrinsic_spin_population": 3.0, "dipole_moment_D": 0.0, "highest_filled_level_eV": -5.21, "orbital_gap_eV": 2.86, "zero_point_energy_kJ_per_mol": 0.0, "entropy_at_298_K_J_per_mol_K": 185, "atoms_Å": "Ta 0.000 0.000 0.000"}}, {"species": "Me", "name": "methyl radical", "formula": "CH3", "smiles": "[CH3]", "spin": "doublet", "⟨S²⟩_in_ωB97M-V": 0.753}], "run_times": ["search over shapes, conformers and spins, with the learned potential OrbMol-v2, 2 runs (4 to 5 atoms): 14 to 26 s each on 4 vCPUs (AMD EPYC).", "PBE0-D3(BJ) relaxations and vibrations, in the DFT code, 3 runs (1 to 5 atoms): 14 to 2,206 s each on 4 vCPUs (AMD EPYC, Intel Xeon).", "single points in four functionals, with PBE0's charges and bond orders, in the DFT code, 6 runs (1 to 5 atoms): 15 to 289 s each on 4 vCPUs (AMD EPYC).", "PBE0 single points without and with spin–orbit coupling, in the DFT code, 3 runs (1 to 5 atoms): 3 to 57 s each on 4 vCPUs (AMD EPYC).", "CCSD(T) in a triple-zeta basis, and MP2 in a quadruple-zeta one, in the DFT code (5 atoms): 132 s on 8 vCPUs (AMD EPYC).", "CCSD(T) in a triple-zeta basis, and MP2 in a quadruple-zeta one, in the DFT code, 2 runs (1 to 4 atoms): 4 to 42 s each on 4 vCPUs (AMD EPYC).", "PBE0-D3(BJ) single points of the two unrelaxed fragments, in the DFT code (1 atoms): 19 s on 4 vCPUs (AMD EPYC)."]}